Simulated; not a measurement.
{"formula": "AgIn5Se8", "space_group": "P-42m", "property": "point defect", "of": {"defect": "interstitial H"}, "method": {"name": "r²SCAN+rVV10 supercell at one k-point, searched from several starting structures in PBEsol, corrected for its size, and set against HSE06's band edges", "program": "VASP 6.6.1, with our DFT code for the band edges and the permittivity, and pydefect 0.10.1 for the correction", "known_error": "Hydrogen's levels were 0.07 eV from measured ones on average in eight semiconductors; formation energies were 0.5 eV off for Schottky and Frenkel pairs, nearly all in halides, and a like calculation of neutral oxygen vacancies was 0.8 eV off."}, "notes": ["Charges from +1 to −1 were calculated, in a supercell of 56 atoms whose images lie 11.6 Å apart. There, at one mean-value k-point, away from Γ, VASP relaxed 13 defect structures with PBEsol, and then, with r²SCAN+rVV10, the best at each charge that the defect held. A relaxation stops, often at its first step in the second functional, once it is predicted to gain under 4 meV more in the first or 8 meV in the second, and that gain is counted. One that runs out of steps may have up to 50 meV left. The size correction (after Kumagai and Oba) uses a static permittivity of 10.4 to 11.5 by axis.", "H₂ is taken as no richer than at 1000 K and 1 bar, and all else is at 0 K.", "Only its likeliest places were calculated, so a lower one may have been missed. Only the nearest neighbours are listed, so longer bonds may be left out.", "The remaining notes are on the crystal's structure and ground state.", "A real form can lie above another if it is made at high pressure or temperature. DFT can also misrank two forms, as r²SCAN puts rutile above anatase, and hcp Co above bcc.", "r²SCAN+rVV10 puts Cu's and Ag's filled d levels too high, so such a compound's gap is typically 0.6 to 1.1 eV too narrow, and can close."], "values": {"host_band_gap_eV": 1.18, "stable_charges": [1, 0], "transition_levels": [{"charges": "+1/0", "above_valence_band_eV": 1.17, "below_conduction_band_eV": 0.02, "kind": "shallow donor"}], "formation_energy_with_fermi_level_at_valence_band_top_eV": {"+1": 0.25, "0": 1.41, "-1": 2.81}, "formation_energy_with_fermi_level_in_mid_gap_eV": 0.84, "growth_for_these_energies": {"favours_the_defect": "most", "chemical_potentials_from_elements_at_0_K_eV": {"H": -0.71}, "in_equilibrium_with": ["H₂ gas at 1000 K and 1 bar"]}}, "structure": {"cell": {"a": 5.799, "c": 11.761}, "sites": [["Ag", "1a", 0, 0, 0], ["In", "1b", 0.5, 0.5, 0.5], ["In", "4m", 0, 0.5, 0.2453], ["Se", "4n", 0.225, 0.225, 0.3883], ["Se", "4n", 0.2754, 0.2754, 0.8836]], "relaxed_in": "r²SCAN+rVV10", "starting_structure": "a measured one from the Crystallography Open Database"}, "ground_state": {"method": "r²SCAN+rVV10", "program": "our DFT code", "energy_above_hull_meV_per_atom": 6, "magnetic_order": "none"}, "notes_on_the_results": {"notes": ["Aligned by the mean electrostatic potential, HSE06's valence-band top lies 0.36 eV below r²SCAN+rVV10's, and its conduction-band bottom 0.19 eV above r²SCAN+rVV10's, whose gap is 0.63 eV with the supercell's settings. Unless it is said below, a deep level stays put while those edges move, so its depth changes by that edge's shift.", "The level (+1/0) is shallow: no deeper state of its electron was found by a search that began in PBEsol, and a hydrogen-like model with a calculated band mass of 0.14 free-electron masses binds it by roughly 0.016 eV. No negative state was found to be stable in the gap (though the crossing (+1/−1) lies only 0.10 eV inside the conduction band).", "At a charge of +1, it has 1 Se at 1.51 Å.", "At a charge of −1 it or the atoms near it can rearrange, but the best such structure that was found misses being stable by 0.22 eV where it comes nearest: it has 1 In at 1.78 Å.", "The remaining notes are on the crystal's structure and ground state.", "The crystal lies 6 meV per atom above another structure of this formula, one built by analogy with a form of AgIn₅S₈, in space group F-43m."]}, "run_times": {"this_property": ["Our DFT code, r²SCAN single point, 2 runs (14 atoms): 17 s (32 k-points) and 29 s (100 k-points) on 4 vCPUs (AMD EPYC).", "Our DFT code, r²SCAN single point with band energies (14 atoms, 64 k-points, bands at 59 k-points): 21 s on 16 vCPUs (AMD EPYC).", "Our DFT code, r²SCAN single point with band energies (14 atoms, 64 k-points, bands at 14 k-points): 31 s on 4 vCPUs (AMD EPYC).", "Our DFT code, HSE06 single point with band energies (14 atoms, 75 k-points, bands at 2 k-points): 4.1 min on 16 vCPUs (AMD EPYC).", "Our DFT code, r²SCAN single point with band energies (14 atoms, 75 k-points, bands at 4 k-points): 15 s on 4 vCPUs (AMD EPYC).", "Our DFT code, r²SCAN DFPT Γ-point phonons, permittivity and Born charges with their ground state (14 atoms, 100 k-points, 405-point k-mesh for the density and further k-points of its own for the field's response): 4.1 min on 16 vCPUs (AMD EPYC).", "pydefect, finite-size charge corrections, 13 runs: 2 to 4 s each on 4 vCPUs (AMD EPYC), summing to 29 s.", "Its runs, timed or not, include those on the perfect crystal, and any on an element, but not those behind its hull of competing phases."]}}